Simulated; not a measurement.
{"material": "amorphous SiO₂/largely crystalline HfO₂ with an oxide layer of 75% Mg and 25% Li", "family": "dipole layers between amorphous silica and largely crystalline hafnia", "design": {"dopant": "Mg", "codopant": "Li", "share": 25}, "added_cations_1e14_per_cm2": {"Li": 1.81, "Mg": 5.44}, "method": "Learned potentials made this structure. NEP89 quenched the two films, and PET-MAD relaxed them, and then, with every mass set to 25 u, melted the middle of the stack at 5000 K, held it at 3200 K for 4.5 ps, cooled it to 1400 K in 9 ps and then to 100 K, and relaxed it. r²SCAN at 500 eV (PAW, Γ point, dipole correction) then relaxed it for up to 12 steps, towards 0.12 eV/Å. Atoms tagged 0 stayed where the potentials put them, and those tagged 2 moved as one body. The undoped stacks' and crystalline oxides' values were calculated beforehand in the DFT code, with the same PAW files. A threshold shift is the vacuum step of a blank, which is the same stack with a layer of HfO₂, less this stack's.", "check_against_measurements": "This method missed its check: for six elements, differences between mean shifts were 0.32 V off, where 0.25 was allowed and predicting no change gives 0.44. That supports a large change's direction, and not its size. The other quantities are unchecked. No measured shift was compared for Li.", "limits": "There is no silicon channel, gate metal or fixed charge, and the layer was put at the interface by hand. The potentials have no explicit long-range electrostatics. PET-MAD's energies favour large dipoles more than r²SCAN's do, so it probably exaggerates differences between layers. The slab's free faces can set its gap. The melt's height is fixed by an assumed volume for each oxide, which the added thickness mostly repeats.", "note": "This is one small glass. Its step scatters from glass to glass by 0.6 to 1.2 V, depending on the layer, so only the mean of many is a prediction. A state's shares are as the DFT code divides it among the atoms, and another division would give other shares.", "zero_of_the_shifts": "The blank only adds HfO₂ to HfO₂, which should shift nothing, yet its vacuum step lies 0.26 ± 0.05 V from that of the stack with no layer, for an unknown cause. So the zero of these shifts is unsure by about that much, and those from the blank were mostly more negative than the measured ones.", "threshold_shift_of_all_cells_V": {"mean": -0.521, "standard_error": 0.086, "cells": 126, "mean_from_the_stack_with_no_layer": -0.262}, "r2SCAN": {"vacuum_step_hafnia_less_silica_eV": -2.112, "slab_gap_eV": 3.828, "highest_filled_state_shares": {"Si": 0.04, "O": 0.95, "Hf": 0.0, "Mg": 0.01, "Li": 0.0}, "lowest_empty_state_shares": {"Si": 0.0, "O": 0.4, "Hf": 0.6, "Mg": 0.0, "Li": 0.0}, "threshold_shift_V": -0.289, "largest_force_left_eV_per_angstrom": 0.11, "dopants": {"Li": {"effective_coordination_number": 3.13, "oxygen_bond_angstrom": 1.995, "share_of_its_oxygens_on_Si": 0.43, "share_of_its_oxygens_on_Hf": 0.57}, "Mg": {"effective_coordination_number": 4.27, "oxygen_bond_angstrom": 2.015, "share_of_its_oxygens_on_Si": 0.65, "share_of_its_oxygens_on_Hf": 0.61}}, "Si_O_Si_bridges": 39, "oxygens_on_one_Si": 18, "O_O_bonds": 0}, "structure_from_the_learned_potentials": {"cell_angstrom": [10.5, 10.5, 28.0], "elements": "Si O O O O O Si Si Si O O Si O O O O Si O Si O O Si Si O O O Si O O Si O O Si Si O Si O Si O O Si Si Si O O O O O Si O O O O O O O O O Si O O O Si O Si O Si O O O Si O Hf Hf Hf O O O O O O O O O O O O Hf Hf Hf O O Hf Hf Hf O Hf Hf O Hf Hf O O O O O Hf O O O Hf Hf O Hf O O O Hf O Hf O O O O O O O O Hf O O O O O O Hf Hf Hf O Hf O O O O Mg Mg O O O O Mg O Mg Mg O O Mg Li Li", "tags": "111000101110100101011000000101000111100011001001010100101011011010010101222211222112211111121122212121211122111121112212211112222212212122211122111111111111111", "positions_angstrom": [[9.065, 6.11, 11.028], [9.062, 4.972, 9.821], [5.487, 7.651, 11.952], [1.648, 9.165, 5.63], [3.771, 7.743, 5.252], [7.476, 1.032, 5.893], [3.589, 2.997, 13.207], [8.667, 5.42, 8.306], [10.283, 4.578, 13.045], [0.046, 0.152, 10.161], [7.339, 1.774, 9.841], [5.131, 8.196, 6.039], [9.218, 9.298, 14.887], [7.151, 5.95, 8.186], [3.136, 3.356, 7.195], [4.242, 2.596, 17.004], [9.757, 3.975, 6.284], [7.547, 6.624, 10.899], [4.71, 3.02, 7.167], [2.474, 2.915, 14.394], [1.9, 4.072, 9.541], [0.182, 9.459, 6.246], [2.316, 7.725, 5.948], [6.136, 0.165, 7.915], [9.752, 8.157, 5.909], [8.655, 4.036, 7.472], [6.038, 0.501, 6.356], [1.546, 1.876, 11.257], [9.465, 2.635, 5.479], [1.744, 3.475, 11.055], [4.958, 1.707, 6.229], [1.26, 6.576, 5.529], [10.224, 6.617, 6.094], [3.985, 8.067, 11.49], [1.319, 2.742, 16.86], [5.954, 1.363, 9.156], [9.003, 5.401, 12.527], [5.891, 5.716, 7.197], [1.317, 1.88, 8.497], [0.708, 3.971, 7.001], [7.079, 7.931, 11.692], [4.844, 0.442, 11.925], [0.189, 0.71, 8.656], [9.818, 6.382, 7.665], [2.648, 8.767, 14.807], [0.458, 9.828, 7.822], [9.933, 0.17, 5.53], [5.034, 0.756, 10.344], [9.016, 1.282, 6.246], [3.887, 9.638, 11.863], [6.062, 6.858, 6.023], [9.351, 1.57, 11.943], [9.345, 1.273, 7.867], [4.539, 5.926, 8.089], [3.706, 7.724, 9.914], [2.402, 7.455, 7.558], [5.401, 8.908, 14.831], [9.585, 5.311, 5.356], [0.267, 0.933, 11.604], [3.024, 3.886, 11.949], [4.741, 8.423, 7.61], [2.691, 7.44, 12.213], [9.206, 7.763, 14.236], [5.104, 2.772, 8.712], [4.068, 9.021, 15.634], [5.697, 9.625, 5.533], [1.774, 3.389, 8.066], [10.214, 7.16, 10.882], [5.662, 4.224, 6.598], [9.862, 3.793, 14.444], [3.788, 7.325, 8.365], [7.567, 9.247, 11.01], [4.369, 4.692, 22.308], [7.869, 9.944, 22.326], [6.119, 2.027, 21.211], [7.869, 0.912, 20.934], [2.697, 7.598, 19.12], [9.573, 10.083, 18.446], [6.121, 8.65, 22.695], [4.37, 3.439, 20.723], [7.873, 8.694, 20.741], [7.814, 7.777, 17.19], [6.134, 10.036, 18.403], [6.117, 5.839, 22.741], [6.116, 0.593, 22.747], [6.978, 2.972, 16.543], [6.062, 2.274, 19.086], [2.528, 6.391, 17.44], [4.385, 9.02, 18.648], [6.516, 6.241, 17.502], [5.942, 7.538, 19.064], [4.369, 0.911, 20.926], [0.949, 3.641, 18.614], [2.624, 1.167, 17.253], [4.369, 9.946, 22.323], [0.869, 0.913, 20.927], [0.869, 4.693, 22.314], [7.71, 3.41, 18.511], [4.371, 8.691, 20.74], [5.352, 3.903, 15.736], [7.868, 4.692, 22.312], [0.311, 3.964, 11.641], [2.619, 0.596, 22.744], [4.562, 5.239, 17.198], [4.077, 10.41, 16.531], [8.328, 5.127, 17.517], [2.621, 7.282, 21.22], [9.616, 3.4, 22.687], [9.613, 2.757, 18.954], [1.188, 0.212, 16.232], [4.413, 3.767, 18.705], [0.732, 9.007, 18.642], [9.622, 8.652, 22.697], [7.898, 9.045, 18.673], [6.244, 4.789, 18.938], [7.856, 7.927, 13.254], [7.87, 6.167, 20.928], [9.618, 2.03, 21.215], [0.769, 10.293, 12.689], [9.621, 7.283, 21.222], [2.621, 5.84, 22.741], [2.552, 10.144, 18.641], [9.22, 6.52, 15.232], [9.686, 7.56, 19.122], [6.525, 5.482, 15.569], [2.62, 3.4, 22.679], [0.864, 3.44, 20.729], [9.62, 0.595, 22.748], [2.619, 2.029, 21.21], [7.869, 3.44, 20.726], [4.064, 7.906, 16.907], [9.619, 5.84, 22.741], [0.871, 6.165, 20.927], [0.654, 5.178, 17.246], [0.87, 8.69, 20.74], [1.284, 4.19, 15.368], [0.869, 9.947, 22.322], [6.12, 7.282, 21.22], [6.118, 3.398, 22.68], [0.769, 9.686, 14.65], [2.643, 4.867, 18.829], [2.587, 2.305, 19.061], [4.37, 6.165, 20.923], [2.619, 8.652, 22.694], [2.172, 6.882, 13.982], [9.673, 6.679, 17.245], [2.61, 5.708, 15.523], [4.916, 3.655, 13.848], [0.275, 7.858, 13.65], [0.966, 7.807, 17.062], [6.942, 9.596, 14.063], [1.076, 5.319, 13.615], [7.757, 0.594, 11.335], [0.922, 8.278, 11.75], [3.937, 1.523, 12.696], [6.275, 0.352, 12.702], [8.354, 4.75, 15.464], [8.662, 2.992, 10.254], [5.791, 1.2, 17.485]]}, "structure_after_r2SCAN": {"cell_angstrom": [10.5, 10.5, 28.0], "elements": "Si O O O O O Si Si Si O O Si O O O O Si O Si O O Si Si O O O Si O O Si O O Si Si O Si O Si O O Si Si Si O O O O O Si O O O O O O O O O Si O O O Si O Si O Si O O O Si O Hf Hf Hf O O O O O O O O O O O O Hf Hf Hf O O Hf Hf Hf O Hf Hf O Hf Hf O O O O O Hf O O O Hf Hf O Hf O O O Hf O Hf O O O O O O O O Hf O O O O O O Hf Hf Hf O Hf O O O O Mg Mg O O O O Mg O Mg Mg O O Mg Li Li", "tags": "111000101110100101011000000101000111100011001001010100101011011010010101222211222112211111121122212121211122111121112212211112222212212122211122111111111111111", "positions_angstrom": [[8.844, 6.25, 11.001], [8.959, 5.059, 9.857], [5.265, 7.75, 12.019], [1.648, 9.165, 5.63], [3.771, 7.743, 5.252], [7.476, 1.032, 5.893], [3.446, 3.196, 13.23], [8.667, 5.42, 8.306], [10.096, 4.767, 13.016], [0.054, 0.175, 10.186], [7.33, 1.806, 9.798], [5.131, 8.196, 6.039], [8.919, 9.545, 14.804], [7.151, 5.95, 8.186], [3.136, 3.356, 7.195], [3.942, 3.075, 16.972], [9.757, 3.975, 6.284], [7.316, 6.735, 10.876], [4.71, 3.02, 7.167], [2.336, 3.231, 14.448], [1.815, 4.131, 9.521], [0.182, 9.459, 6.246], [2.316, 7.725, 5.948], [6.136, 0.165, 7.915], [9.752, 8.157, 5.909], [8.655, 4.036, 7.472], [6.038, 0.501, 6.356], [1.429, 2.019, 11.252], [9.465, 2.635, 5.479], [1.615, 3.615, 11.055], [4.958, 1.707, 6.229], [1.26, 6.576, 5.529], [10.224, 6.617, 6.094], [3.81, 8.233, 11.462], [0.962, 3.16, 16.852], [5.943, 1.376, 9.147], [8.788, 5.52, 12.487], [5.891, 5.716, 7.197], [1.317, 1.88, 8.497], [0.708, 3.971, 7.001], [6.839, 8.037, 11.683], [4.725, 0.616, 11.954], [0.189, 0.71, 8.656], [9.818, 6.382, 7.665], [2.402, 9.071, 14.782], [0.458, 9.828, 7.822], [9.933, 0.17, 5.53], [5.003, 0.88, 10.379], [9.016, 1.282, 6.246], [3.772, 9.81, 11.84], [6.062, 6.858, 6.023], [9.228, 1.713, 11.833], [9.345, 1.273, 7.867], [4.539, 5.926, 8.089], [3.666, 7.79, 9.897], [2.402, 7.455, 7.558], [5.152, 9.227, 14.85], [9.585, 5.311, 5.356], [0.158, 1.072, 11.582], [2.882, 4.049, 11.954], [4.741, 8.423, 7.61], [2.448, 7.692, 12.131], [8.978, 7.999, 14.179], [5.104, 2.772, 8.712], [3.798, 9.407, 15.602], [5.697, 9.625, 5.533], [1.774, 3.389, 8.066], [9.963, 7.334, 10.888], [5.662, 4.224, 6.598], [9.671, 4.065, 14.459], [3.788, 7.325, 8.365], [7.282, 9.364, 10.99], [4.007, 5.302, 22.272], [7.507, 10.554, 22.29], [5.757, 2.638, 21.175], [7.507, 1.522, 20.898], [2.299, 8.139, 19.065], [9.243, 10.6, 18.351], [5.758, 9.26, 22.659], [4.008, 4.049, 20.687], [7.511, 9.304, 20.705], [7.478, 8.287, 17.129], [5.806, 10.578, 18.345], [5.755, 6.449, 22.705], [5.754, 1.203, 22.711], [6.685, 3.5, 16.538], [5.707, 2.836, 19.059], [2.193, 6.874, 17.396], [4.066, 9.559, 18.598], [6.162, 6.757, 17.457], [5.614, 8.098, 19.033], [4.007, 1.522, 20.89], [0.615, 4.133, 18.572], [2.331, 1.648, 17.171], [4.006, 10.556, 22.287], [0.506, 1.523, 20.891], [0.507, 5.303, 22.278], [7.368, 3.969, 18.514], [4.009, 9.301, 20.704], [5.05, 4.375, 15.694], [7.505, 5.302, 22.276], [0.187, 4.104, 11.66], [2.257, 1.206, 22.708], [4.235, 5.732, 17.162], [3.756, 10.824, 16.456], [7.991, 5.653, 17.541], [2.258, 7.892, 21.184], [9.253, 4.01, 22.651], [9.263, 3.291, 18.955], [0.936, 0.652, 16.119], [4.071, 4.29, 18.661], [0.402, 9.52, 18.575], [9.26, 9.262, 22.661], [7.568, 9.565, 18.606], [5.885, 5.343, 18.92], [7.628, 8.066, 13.22], [7.508, 6.777, 20.892], [9.256, 2.64, 21.179], [0.593, 10.501, 12.741], [9.258, 7.893, 21.186], [2.259, 6.45, 22.705], [2.216, 10.676, 18.581], [8.97, 6.806, 15.228], [9.345, 8.108, 19.072], [6.228, 5.943, 15.55], [2.258, 4.01, 22.643], [0.502, 4.05, 20.693], [9.258, 1.205, 22.712], [2.257, 2.639, 21.174], [7.506, 4.05, 20.69], [3.772, 8.351, 16.921], [9.257, 6.45, 22.705], [0.508, 6.775, 20.891], [0.34, 5.639, 17.185], [0.507, 9.3, 20.704], [1.067, 4.55, 15.343], [0.507, 10.557, 22.286], [5.758, 7.892, 21.184], [5.756, 4.008, 22.644], [0.511, 9.933, 14.698], [2.293, 5.39, 18.79], [2.259, 2.837, 19.02], [4.008, 6.775, 20.887], [2.257, 9.262, 22.658], [1.93, 7.188, 13.903], [9.337, 7.159, 17.198], [2.342, 6.104, 15.504], [4.769, 3.91, 13.828], [0.036, 8.094, 13.616], [0.614, 8.327, 16.955], [6.779, 9.771, 14.113], [0.865, 5.582, 13.56], [7.609, 0.689, 11.351], [0.672, 8.517, 11.679], [3.806, 1.706, 12.744], [6.147, 0.548, 12.755], [8.061, 5.088, 15.486], [8.553, 3.072, 10.359], [5.529, 1.76, 17.441]]}, "run_times": ["melt and quench of 2 cells with the learned potential PET-MAD, 64 runs (159 atoms): 2,486 to 4,878 s each on 4 vCPUs (AMD EPYC, Intel Xeon).", "r²SCAN relaxation, 127 runs (159 atoms): 87 to 1,360 s each on 16 vCPUs (AMD EPYC, Intel Xeon).", "HSE06 single point, 4 runs (159 atoms): 569 to 758 s each on 16 vCPUs (Intel Xeon)."]}